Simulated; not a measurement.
{"formula": "Mn11Ta4O21", "space_group": "P-3c1", "property": "relaxed structure and formation energy", "method": {"name": "r²SCAN+U (U = 1.7 eV on Mn)", "program": "dft", "known_error": "On oxides and halides with a U in our tests, it missed measured formation enthalpies by 0.03 eV per atom and volumes by 1% on average. Its competing phases and elements may have used any of our builds. Put on one zero, their energies agreed within 0.13 meV per atom in nine of ten, but about one magnetic run in fifty ended in another state."}, "notes": ["A learned potential took the relaxation's first steps, and DFT finished it. No distortion of lower symmetry was looked for, except any that an order of spins or orbitals brings, so the crystal may be unstable against one.", "The values with spin–orbit coupling rest on a further run, with no atom moved and the spins started along c. All the others leave it out.", "The hull is built from a list of measured and predicted phases of these elements, in the same method. Most of those were relaxed by a learned potential and then loosely by DFT, which in a few left the potential's cell as it was.", "The energies of the metals with a U, and of O₂, F₂ and Cl₂, each have a shift that is fitted to measured formation enthalpies.", "A label such as Mn1 counts that element's sites, in the structure's order.", "The formation energy is relative to Mn's fitted energy, bcc Ta and O₂'s fitted energy.", "Our list of phases has no other structure of this formula, so none was compared.", "In our tests on oxides of divalent Mn or Ni, the gap in r²SCAN with a U was mostly too narrow, by up to 1.8 eV.", "r²SCAN+U can choose the wrong magnetic order, or give one to a crystal that really has none."], "values": {"formation_energy_eV_per_atom": -2.499, "energy_above_hull_meV_per_atom": 12, "band_gap_eV": 2.84, "gap_is_direct": false, "least_direct_gap_eV": 3.08, "density_g_per_cm3": 6.5, "volume_Å3_per_atom": 11.8, "magnetic_order": "antiferromagnetic", "kind_of_order_is_decided_in_this_method": true, "net_moment_μB_per_formula_unit": 0.0, "formation_energy_with_spin_orbit_eV_per_atom": -2.497, "band_gap_with_spin_orbit_eV": 2.82, "dimensions_of_bonding": 3, "is_polar": false, "nearest_neighbours_Å": {"Ta–O": 1.9, "Mn–O": 2.06}, "neighbours": {"Mn1": "6 O at 2.17 Å [MnO₆ octahedron]", "Mn2 and Mn3": "6 O (3 at 2.06 to 2.07 and 3 at 2.49 to 2.52 Å) [MnO₆ octahedron, uneven bonds, angles 68 to 113°]", "Mn4, Mn5 and Mn6": "6 O at 2.10 to 2.32 Å [MnO₆ octahedron, uneven bonds, angles 72 to 107°]", "Ta1": "6 O (3 at 1.90 and 3 at 2.13 Å) [TaO₆ octahedron, uneven bonds, angles 74 to 103°]", "Ta2": "6 O (3 at 1.99 and 3 at 2.00 Å) [TaO₆ octahedron, angles 86 to 94°]", "O1": "2 Mn at 2.12 Å and 2 Ta at 2.13 Å", "O2 and O3": "1 Ta at 1.90 to 1.99 Å and 3 Mn at 2.06 to 2.32 Å", "O4": "1 Ta at 2.00 Å and 4 Mn (2 at 2.07 to 2.17 and 2 at 2.49 to 2.52 Å)"}, "shortest_distances_of_other_pairs_Å": {"Mn–Ta": 2.93, "Mn–Mn": 2.99, "Ta–Ta": 3.05}, "lowest_mixture_of_other_formulas": [{"formula": "Mn4Ta2O9", "space_group": "P-3c1", "share_of_atoms": 0.833, "formation_energy_eV_per_atom": -2.62, "structure_is_from": "the Materials Project"}, {"formula": "MnO", "space_group": "Fm-3m", "share_of_atoms": 0.167, "formation_energy_eV_per_atom": -1.97, "structure_is_from": "the Materials Project"}], "energy_above_that_mixture_meV_per_atom": 12}, "structure": {"cell": {"a": 5.374, "c": 33.974}, "sites": [["Mn", "2b", 0, 0, 0], ["Mn", "4c", 0, 0, 0.088], ["Mn", "4d", "1/3", "2/3", 0.0201], ["Mn", "4d", "1/3", "2/3", 0.1348], ["Mn", "4d", "1/3", "2/3", 0.2264], ["Mn", "4d", "1/3", "2/3", 0.3427], ["Ta", "4c", 0, 0, 0.2051], ["Ta", "4d", "1/3", "2/3", 0.429], ["O", "6f", 0.2771, 0, 0.25], ["O", "12g", 0.0314, 0.3335, 0.6809], ["O", "12g", 0.0356, 0.3802, 0.3932], ["O", "12g", 0.0461, 0.351, 0.9634]], "relaxed_in": "r²SCAN+U (U = 1.7 eV on Mn)", "before_relaxation": {"source": "a calculated one from the Materials Project", "space_group": "P-3c1", "cell": {"a": 5.451, "c": 34.361}, "sites": [["Mn", "2b", 0, 0, 0], ["Mn", "4c", 0, 0, 0.0877], ["Mn", "4d", "1/3", "2/3", 0.0199], ["Mn", "4d", "1/3", "2/3", 0.135], ["Mn", "4d", "1/3", "2/3", 0.2263], ["Mn", "4d", "1/3", "2/3", 0.3431], ["Ta", "4c", 0, 0, 0.2053], ["Ta", "4d", "1/3", "2/3", 0.4292], ["O", "6f", 0.2759, 0, 0.25], ["O", "12g", 0.0319, 0.332, 0.681], ["O", "12g", 0.0363, 0.3825, 0.3935], ["O", "12g", 0.0483, 0.352, 0.9635]]}}, "notes_on_the_results": {"notes": ["Through its 6 O, each Mn shares faces with 0 to 2 Mn and 0 to 1 Ta, edges with 0 to 6 Mn and 0 to 3 Ta, and corners with 0 to 12 Mn (Mn–O–Mn 111 to 147°) and 0 to 6 Ta. Through its 6 O, Ta1 shares a face with 1 Ta, edges with 3 Mn, and corners with 9 Mn. Through its 6 O, Ta2 shares faces with 2 Mn, edges with 3 Mn, and corners with 9 Mn.", "The relaxed crystal is itself among the listed phases, one from the Materials Project, and the Materials Project or the COD lists a sample in its space group.", "Occupations of the d shells' natural orbitals, out of 1 for each spin, with U = 1.7 eV on Mn: Mn1, majority 1.00 × 2, 0.99 × 3 and minority 0.10 × 2, 0.04, 0.03 × 2; Mn2, majority 1.00 × 2, 0.99 × 3 and minority 0.09 × 2, 0.04 × 3; Mn3, majority 1.00 × 2, 0.99 × 3 and minority 0.08 × 2, 0.04 × 3; Mn4, majority 1.00 × 3, 0.98 × 2 and minority 0.09 × 2, 0.03 × 3. Other sites are left out.", "The band gap is indirect, from L to Γ. The least direct gap lies at Γ."]}, "run_times": {"relaxation_and_ground_state": ["The learned potential PET-OMat, first guess at the structure, which DFT may not use (72 atoms): 11 s on 4 vCPUs (AMD EPYC).", "r²SCAN+U single point (72 atoms, 25 k-points, spin-polarised): 2.2 min on 4 vCPUs (Intel Xeon Platinum 8488C).", "r²SCAN+U single point (72 atoms, 98 k-points, spin-polarised): 89 s on 16 vCPUs (AMD EPYC).", "r²SCAN+U relaxation (72 atoms, 25 k-points, spin-polarised, 8 steps): 66 s on 16 vCPUs (AMD EPYC).", "r²SCAN+U relaxation (72 atoms, 25 k-points, spin-polarised, 7 steps): 6 s on one H100 GPU.", "r²SCAN+U single point, 90 runs (spin-polarised): from 11 s (72 atoms, 25 k-points, light settings) to 86 s (144 atoms, 18 k-points, light settings) on 16 vCPUs (AMD EPYC), summing to 41 min.", "r²SCAN+U relaxation (72 atoms, 25 k-points, spin-polarised, 8 steps): 53 s on 16 vCPUs (AMD EPYC).", "r²SCAN+U single point with band energies, 3 runs (72 atoms, spin-polarised): from 34 s (16 k-points, bands at 11 k-points) to 1.9 min (98 k-points, bands at 33 k-points) on 16 vCPUs (AMD EPYC), summing to 4.2 min.", "r²SCAN+U+SOC single point with band energies (72 atoms, 16 k-points, bands at 11 k-points): 2.7 min on 16 vCPUs (AMD EPYC).", "Together these used 14 vCPU-hours and 6 s of an H100."]}}